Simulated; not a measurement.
{"formula": "LiNpSn2Br8", "space_group": "P2/m", "property": "a calculation that gave no result", "of": {"calculation": "an absorption spectrum", "settings": {"gap": "HSE06", "wavelength": 589, "thickness": 500}}, "method": {"name": "an absorption spectrum, for the crystal as relaxed in r²SCAN+rVV10", "program": "dft"}, "notes": ["The remaining notes are on the crystal's structure and ground state.", "A partly filled 5f shell has several states in r²SCAN, and a calculation can end in one that is up to 0.1 eV per atom above the lowest, with another gap and another ranking of the magnetic orders.", "The ground state's moments on neptunium are the spins alone, without the orbital moments that spin–orbit coupling brings. The real moments on neptunium, and their order, may be quite different, or they may vanish.", "With moments on an open 5f shell, the gap in r²SCAN+rVV10 was typically one to two thirds of HSE06's in our tests, both without spin–orbit coupling, which may narrow them.", "r²SCAN+rVV10 can choose the wrong magnetic order, or give one to a crystal that really has none."], "caution": "The crystal's structure or ground state is in some doubt; see the notes after the results.", "structure": {"cell": {"a": 6.582, "b": 8.445, "c": 7.06, "beta": 91.78}, "sites": [["Li", "1a", 0, 0, 0], ["Np", "1b", 0, 0.5, 0], ["Sn", "2l", 0.5, 0.2369, 0.5], ["Br", "2m", 0.2492, 0, 0.6587], ["Br", "2n", 0.2326, 0.5, 0.6612], ["Br", "4o", 0.2409, 0.2355, 0.1445]], "relaxed_in": "r²SCAN+rVV10", "starting_structure": "a calculated one from the Alexandria database"}, "ground_state": {"method": "r²SCAN+rVV10", "program": "dft", "energy_above_hull_meV_per_atom": 69, "magnetic_order": "ferromagnetic", "kind_of_order_is_decided_in_this_method": false}, "notes_on_the_results": {"notes": ["The electrons settled in another state when the spectrum was calculated.", "The remaining notes are on the crystal's structure and ground state.", "The magnetic order is undecided, since the states that were compared may fill their orbitals differently."]}, "run_times": {"this_calculation": ["r²SCAN+rVV10 single point with independent-particle optics, 2 runs (12 atoms, 96 k-points, spin-polarised): 5.9 min (1 k-point for the optics, 36 empty bands) and 7.6 min (80 empty bands, k·p interpolation between the k-points) on 16 vCPUs (Intel Xeon)."]}}